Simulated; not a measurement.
{"formula": "InAl2P3", "space_group": "Cc", "property": "point defect", "of": {"defect": "interstitial H"}, "method": {"name": "DD-RSH-CAM supercell at one k-point, with the atoms held where r²SCAN left them after a search in PBEsol, and corrected for its size", "program": "VASP 6.6.1, with our DFT code for the band gap and the permittivities, and pydefect 0.10.1 for the correction", "known_error": "Hydrogen's levels were 0.13 eV from measured ones on average in eight semiconductors."}, "notes": ["Charges from +1 to −1 were calculated, in a supercell of 48 atoms whose images lie 10.5 Å apart. There, at one mean-value k-point, away from Γ, VASP relaxed ten defect structures with PBEsol, and then, with r²SCAN, the best at each charge that the defect held. A relaxation stops, often at its first step in the second functional, once it is predicted to gain under 4 meV more in the first or 8 meV in the second, and that gain is counted. One that runs out of steps may have up to 50 meV left. The size correction (after Kumagai and Oba) uses a static permittivity of 10.4 to 10.5 by axis.", "VASP then ran DD-RSH-CAM on four of the defect's structures and on the perfect cell, with the atoms held. Those are the states that were stable in r²SCAN or might become so, and the hybrid hasn't tested any other charge. The valence-band top is the perfect cell's highest level, moved by r²SCAN's step from its k-point to the true top, and the gap of 2.5 eV is DD-RSH-CAM's by our DFT code. DD-RSH-CAM's share of exact exchange falls from 100% at short range to 12% at long range, which is the inverse of the crystal's electronic permittivity, and is half way between at 0.4 Å.", "Only its likeliest places were calculated, so a lower one may have been missed. Only the nearest neighbours are listed, so longer bonds may be left out.", "The remaining notes are on the crystal's structure and ground state.", "The gap in r²SCAN is typically 20 to 30% too narrow, by our tests."], "structure": {"cell": {"a": 6.87, "b": 11.917, "c": 6.865, "beta": 109.34}, "sites": [["In", "4a", 0, 0.0863, 0], ["Al", "4a", 0.0002, 0.4172, 1], ["Al", "4a", 0.0007, 0.2535, 0.5006], ["P", "4a", 0.1067, 0.4179, 0.3672], ["P", "4a", 0.1331, 0.2609, 0.869], ["P", "4a", 0.137, 0.093, 0.3906]], "relaxed_in": "r²SCAN", "starting_structure": "a calculated one from the Alexandria database"}, "values": {"host_band_gap_eV": 2.46, "stable_charges": [1, -1], "transition_levels": [{"charges": "+1/-1", "above_valence_band_eV": 1.49, "below_conduction_band_eV": 0.97}]}, "ground_state": {"method": "r²SCAN", "program": "our DFT code", "energy_above_hull_meV_per_atom": 3, "magnetic_order": "none"}, "notes_on_the_results": {"notes": ["As the Fermi level rises through the gap, the defect's charge goes from +1 to −1. (+1/−1) lies 1.49 eV above the valence-band top and 0.97 eV below the conduction-band bottom. It takes more than one electron at once (negative U), and there the charge 0 lies 0.52 eV higher.", "Counting from the valence-band top, the study from r²SCAN's energies, in HSE06's gap of 2.3 eV, has (+1/−1) at 1.38 eV. That puts (+1/−1) 0.94 eV below HSE06's conduction-band bottom.", "At a charge of +1, it has 1 P at 1.40 Å. At a charge of −1, it has 2 Al at 1.80 to 2.05 Å."]}, "run_times": {"this_property": ["Our DFT code, r²SCAN DFPT permittivity and Born charges with their ground state (12 atoms, 4×4×4 k-mesh, 6×6×6 k-mesh for the density and further k-points of its own for the field's response): 79 s on 16 vCPUs (AMD EPYC).", "Our DFT code, RPA@r²SCAN dielectric matrix at one q-point with its ground state (12 atoms, 3 k-points, 1,106 empty bands, 150 eV screening cutoff): 45 s on 16 vCPUs (AMD EPYC).", "Our DFT code, DD-RSH-CAM single point (12 atoms, 36 k-points): 57 s on 16 vCPUs (Intel Xeon 6975P-C).", "Our DFT code, r²SCAN single point (12 atoms, 36 k-points): 9 s on 4 vCPUs (Intel Xeon 6975P-C).", "Our DFT code, HSE06 single point (12 atoms, 36 k-points): 42 s on 16 vCPUs (AMD EPYC).", "Our DFT code, r²SCAN single point with band energies (12 atoms, 80 k-points, bands at 4 k-points): 13 s on 4 vCPUs (Intel Xeon Platinum 8375C).", "Our DFT code, r²SCAN DFPT Γ-point phonons, permittivity and Born charges with their ground state (12 atoms, 4×4×4 k-mesh, 6×6×6 k-mesh for the density and further k-points of its own for the field's response): 7 s on one H100 GPU.", "pydefect, finite-size charge corrections, 18 runs: 2 to 3 s each on 4 vCPUs, summing to 37 s.", "Its runs, timed or not, include those on the perfect crystal, and the semilocal search for the defect's structures."]}}